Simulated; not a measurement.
{"formula": "Y2CuAl3", "space_group": "P3m1", "property": "orbital make-up of the electronic states", "method": {"name": "r²SCAN, with Löwdin's projections of the states", "program": "our DFT code", "known_error": "In our tests on 61 crystals, our DFT code and VASP agreed within 0.05 eV on a centre and 1 point on a share nine times in ten, but another choice of orbitals often changes a share by 10 to 60% of itself, and typically moves a centre by 0.1 eV, or by 0.3 for an early metal's d and 0.7 for a metal's p."}, "notes": ["Our DFT code projects the states on free atoms' orbitals, made orthogonal by Löwdin's method, and our own script averages over energy, so counts and shares are approximate.", "A shell's centre is the mean energy of the middle 80% of its filled states, over all its element's atoms, and its marks are the means around their 10% and 90% points. Its count includes its share of the bonds, so a formally empty shell has one too.", "Energies are from the Fermi level, and states are counted down to −12 eV, or −17 for Y 4d and Al 3p. A shell may have gaps between its marks, so its centre is a mean and needn't be a level. Weight in a distant band can pull a mark far out, and the centre too.", "Densities of states are of both spins, and are converged to about 5%, except beside narrow peaks and in dips. Those at the Fermi level are averaged over about 0.1 eV, so beside a steep edge they take in its tail.", "The rest of the states lies in shells that aren't named, such as most elements' outer s, or in no orbital, as between the atoms. Most metals' empty p shells aren't projected on, so their neighbours' counts and shares take in part of that weight.", "The d shell of Y is wide enough to take in part of the neighbours' states, so its weight in the filled states and at the Fermi level can be too high."], "caution": "The crystal's structure or ground state is in some doubt; see the notes after the results.", "values": {"filled_shells": {"Y 4d": {"electrons_per_atom": 2.2, "centre_eV": -1.94, "lower_mark_eV": -5.3, "upper_mark_eV": -0.3}, "Cu 3d": {"electrons_per_atom": 9.7, "centre_eV": -2.95, "lower_mark_eV": -3.4, "upper_mark_eV": -2.3}, "Al 3p": {"electrons_per_atom": 2.4, "centre_eV": -2.3, "lower_mark_eV": -5.6, "upper_mark_eV": -0.5}}, "states_at_the_fermi_level_per_eV_per_atom": 0.37, "mean_states_per_eV_per_atom_in_ranges_from_the_fermi_level": {"−1.5 to 0 eV": 0.62, "−0.3 to 0 eV": 0.5, "0 to 0.3 eV": 0.3, "0 to 1.5 eV": 0.37}, "shares_at_the_fermi_level_percent": {"Y 4d": 57, "Al 3p": 29, "Cu 3d": 5, "the rest": 9}, "states_at_the_fermi_level_per_eV_per_atom_of_its_element": {"Y 4d": 0.63, "Cu 3d": 0.11, "Al 3p": 0.21}}, "structure": {"cell": {"a": 4.446, "c": 7.227}, "sites": [["Y", "1a", 0, 0, 0], ["Y", "1a", 0, 0, 0.4736], ["Cu", "1b", "1/3", "2/3", 0.198], ["Al", "1b", "1/3", "2/3", 0.7719], ["Al", "1c", "2/3", "1/3", 0.2496], ["Al", "1c", "2/3", "1/3", 0.7029]], "relaxed_in": "r²SCAN", "starting_structure": "a guess, made by putting other elements into another crystal's structure, and relaxing or resizing it with learned potentials"}, "ground_state": {"method": "r²SCAN", "program": "our DFT code", "energy_above_hull_meV_per_atom": 56, "magnetic_order": "none"}, "notes_on_the_results": {"notes": ["Within 1.5 eV of the Fermi level the density of states, per eV and atom and averaged over about 0.1 eV, is highest (0.82) at −0.40 eV. Within 1.5 eV of the Fermi level it is lowest (0.29) at +0.25 eV.", "The remaining notes are on the crystal's structure and ground state.", "Another structure of this formula, one from Alexandria in space group Cm, lies 24 meV per atom below the crystal."]}, "run_times": {"this_property": ["Our DFT code, r²SCAN single point with density of states (6 atoms, 405 k-points, 2,601-point k-mesh for the density of states): 17 s on 16 vCPUs (Intel Xeon)."]}}